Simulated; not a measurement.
{"formula": "Eu5Re2O12", "space_group": "C2/m", "property": "plasma frequency and Fermi velocity", "method": {"name": "r²SCAN", "program": "The DFT code and BoltzTraP2 26.3.1", "known_error": "In our tests on 28 metals, its plasma frequencies missed the measured ones by 13% in the median and were mostly too high, most of all in the magnets Fe and FeSn, at 1.7 and 2.6 times the measured."}, "notes": ["BoltzTraP2 interpolated the bands from 580 irreducible k-points. The sums over the Fermi surface are at 300 K, without spin–orbit coupling. The plasma frequency is Drude's, unscreened. All electrons are taken to have one mean free path λ, which isn't calculated. Correlations that make electrons heavier are left out.", "r²SCAN puts europium's filled 4f states too high, so the real crystal may be a semiconductor, with no Fermi surface.", "These are the figures of the magnetic order that is given, and can change much with that order.", "The remaining notes are on the crystal's structure and ground state.", "r²SCAN can make the volume of a compound of divalent Eu 5% too small. It also binds trivalent Eu too weakly, by about 0.6 eV for each Eu atom beyond its usual error, in our test against measurement.", "r²SCAN can choose the wrong magnetic order in a metal."], "caution": "The crystal's structure or ground state is in some doubt; see the notes after the results.", "values": {"plasma_frequency_eV": 0.34, "rms_fermi_velocity_1e5_m_per_s": 0.27, "resistivity_times_mean_free_path_1e-16_ohm_m2": 126, "lowest_plasma_frequency_eV": 0.22, "highest_plasma_frequency_eV": 0.44, "resistivity_times_mean_free_path_along_best_axis_1e-16_ohm_m2": 82.6, "resistivity_times_mean_free_path_along_worst_axis_1e-16_ohm_m2": 248, "spin_polarisation_of_current_percent": 100}, "structure": {"cell": {"a": 12.701, "b": 5.738, "c": 7.794, "beta": 108.04}, "sites": [["Eu", "2a", 0, 0, 0], ["Eu", "4i", 0.3061, 0, 0.1372], ["Eu", "4i", 0.3154, 0, 0.6807], ["Re", "4h", 0, 0.2197, 0.5], ["O", "4i", 0.0018, 0, 0.6949], ["O", "4i", 0.4985, 0, 0.3349], ["O", "8j", 0.1554, 0.2513, 0.0772], ["O", "8j", 0.1545, 0.2485, 0.5745]], "relaxed_in": "r²SCAN", "starting_structure": "a guess, made by putting other elements into another crystal's structure, and relaxing or resizing it with learned potentials"}, "ground_state": {"method": "r²SCAN", "program": "dft", "energy_above_hull_meV_per_atom": 0, "magnetic_order": "ferromagnetic"}, "notes_on_the_results": {"notes": ["The plasma frequency is 0.44 eV along b, 0.33 at 5° from a and 0.22 at 5° from the normal to the ab plane, with a root mean square of 0.34.", "The resistivity times λ is 82.6 × 10⁻¹⁶ Ω m² along b, 132 at 3° from a and 248 at 3° from the normal to the ab plane, with a harmonic mean of 126.", "The mean plasma frequency is 0.34 eV for the majority spin and 0.00 eV for the minority spin, which add in squares. In these sums the two spins have 0.85 and 0.00 states per eV and atom. With one relaxation time, the current's spin polarisation is 100%, in favour of the majority spin.", "The remaining notes are on the crystal's structure and ground state.", "Its Eu has a moment of about 6 μB, which marks it as trivalent, or nearly so. The real trivalent ion has no moment in its ground state, since its orbital moment, which is left out here, cancels its spin. r²SCAN also puts its one empty majority-spin 4f level at or just above the Fermi level, which closes any real gap or makes it far too narrow.", "r²SCAN puts europium's filled 4f states too high, which often closes a gap, and then makes its magnetic order unreliable. In that functional the crystal's electrons nearly fill whole bands, so the real one may well be a semiconductor."]}, "run_times": {"this_property": ["r²SCAN single point with band energies, 6 runs (19 atoms, 336 k-points, spin-polarised): from 42 s (bands at 290 k-points) to 78 s (bands at 262 k-points) on 16 vCPUs, summing to 6.0 min.", "BoltzTraP2, band interpolation and Boltzmann transport, 3 runs (19 atoms, 12 bands): from 4 s (86 irreducible k-points) to 5 s (580 irreducible k-points) on 4 vCPUs (AMD EPYC), summing to 13 s.", "Together these used 98 vCPU-minutes."]}}